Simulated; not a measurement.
{"formula": "C5H8O5Zn", "space_group": "P2_1/c", "property": "electric field gradients and quadrupole couplings", "method": {"name": "r²SCAN+rVV10", "program": "dft", "known_error": "In our tests on 74 crystals, 83 quadrupole couplings of various elements lay typically 10% from the measured ones, and within 25% four times in five, though small ones can be far off."}, "notes": ["The gradients are for atoms at rest. Vzz is the tensor's principal value of largest size. A coupling is the size of eQVzz/h, for the isotope's tabulated quadrupole moment Q (Stone, IAEA, INDC(NDS)-0833, 2021). A site's number counts its element's sites in the structure's order.", "Our tests had no ²H. Where water or a CH₃, NH₃ or NH₄ group turns, a measured coupling is an average, and can be far smaller.", "The remaining notes are on the crystal's structure and ground state.", "The gap in r²SCAN+rVV10 is typically 20 to 30% too narrow, by our tests."], "caution": "Some of these results are doubtful; see the notes after them.", "values": {"sites": {"Zn": {"Vzz_1e21_V_per_m2": 2.92, "asymmetry": 0.91, "Vzz_axis": "at 84° to its shortest bond (to O)", "isotope": "67Zn", "quadrupole_coupling_size_MHz": 8.62, "highest_NQR_line_MHz": 2.31}, "H1": {"Vzz_1e21_V_per_m2": 3.39, "asymmetry": 0.1, "isotope": "2H", "quadrupole_coupling_size_MHz": 0.234, "highest_NQR_line_MHz": 0.181}, "H2": {"Vzz_1e21_V_per_m2": 3.2, "asymmetry": 0.12, "isotope": "2H", "quadrupole_coupling_size_MHz": 0.221, "highest_NQR_line_MHz": 0.172}, "H3": {"Vzz_1e21_V_per_m2": 2.8, "asymmetry": 0.05, "isotope": "2H", "quadrupole_coupling_size_MHz": 0.194, "highest_NQR_line_MHz": 0.148}, "H4": {"Vzz_1e21_V_per_m2": 2.8, "asymmetry": 0.03, "isotope": "2H", "quadrupole_coupling_size_MHz": 0.194, "highest_NQR_line_MHz": 0.147}, "H5": {"Vzz_1e21_V_per_m2": 2.79, "asymmetry": 0.05, "isotope": "2H", "quadrupole_coupling_size_MHz": 0.193, "highest_NQR_line_MHz": 0.147}, "H6": {"Vzz_1e21_V_per_m2": 2.86, "asymmetry": 0.06, "isotope": "2H", "quadrupole_coupling_size_MHz": 0.198, "highest_NQR_line_MHz": 0.151}, "H7": {"Vzz_1e21_V_per_m2": 2.82, "asymmetry": 0.04, "isotope": "2H", "quadrupole_coupling_size_MHz": 0.195, "highest_NQR_line_MHz": 0.148}, "H8": {"Vzz_1e21_V_per_m2": 2.79, "asymmetry": 0.04, "isotope": "2H", "quadrupole_coupling_size_MHz": 0.193, "highest_NQR_line_MHz": 0.147}, "C1": {"Vzz_1e21_V_per_m2": 3.89, "asymmetry": 0.44}, "C2": {"Vzz_1e21_V_per_m2": 3.89, "asymmetry": 0.47}, "C3": {"Vzz_1e21_V_per_m2": -0.74, "asymmetry": 0.29}, "C4": {"Vzz_1e21_V_per_m2": 1.02, "asymmetry": 0.11}, "C5": {"Vzz_1e21_V_per_m2": 1.41, "asymmetry": 0.05}, "O1": {"Vzz_1e21_V_per_m2": -11.7, "asymmetry": 0.66, "isotope": "17O", "quadrupole_coupling_size_MHz": 7.25, "highest_NQR_line_MHz": 2.03}, "O2": {"Vzz_1e21_V_per_m2": 10.9, "asymmetry": 0.94, "isotope": "17O", "quadrupole_coupling_size_MHz": 6.77, "highest_NQR_line_MHz": 1.81}, "O3": {"Vzz_1e21_V_per_m2": -12.5, "asymmetry": 0.7, "isotope": "17O", "quadrupole_coupling_size_MHz": 7.74, "highest_NQR_line_MHz": 2.15}, "O4": {"Vzz_1e21_V_per_m2": 10.8, "asymmetry": 0.92, "isotope": "17O", "quadrupole_coupling_size_MHz": 6.71, "highest_NQR_line_MHz": 1.8}, "O5": {"Vzz_1e21_V_per_m2": -13.0, "asymmetry": 0.52, "isotope": "17O", "quadrupole_coupling_size_MHz": 8.03, "highest_NQR_line_MHz": 2.3}}}, "structure": {"cell": {"a": 8.482, "b": 8.509, "c": 9.413, "beta": 102.14}, "sites": [["Zn", "4e", 0.1369, 0.1531, 0.3575], ["H", "4e", 0.166, 0.5667, 0.0636], ["H", "4e", 0.2131, 0.1086, 0.6204], ["H", "4e", 0.2167, 0.6589, 0.4071], ["H", "4e", 0.3511, 0.7219, 0.0328], ["H", "4e", 0.4013, 0.5123, 0.8528], ["H", "4e", 0.4209, 0.6036, 0.4674], ["H", "4e", 0.4488, 0.6976, 0.7874], ["H", "4e", 0.4708, 0.026, 0.7734], ["C", "4e", 0.1288, 0.6335, 0.6746], ["C", "4e", 0.2472, 0.1076, 0.0861], ["C", "4e", 0.2782, 0.5662, 0.627], ["C", "4e", 0.3179, 0.6578, 0.5002], ["C", "4e", 0.4225, 0.5751, 0.7576], ["O", "4e", 0.0614, 0.5594, 0.7599], ["O", "4e", 0.0796, 0.7318, 0.1249], ["O", "4e", 0.2164, 0.0319, 0.5426], ["O", "4e", 0.2234, 0.203, 0.184], ["O", "4e", 0.2512, 0.1496, 0.9598]], "relaxed_in": "r²SCAN+rVV10", "starting_structure": "a measured one from the Crystallography Open Database"}, "ground_state": {"method": "r²SCAN+rVV10", "program": "dft", "energy_above_hull_meV_per_atom": 95, "magnetic_order": "none"}, "notes_on_the_results": {"notes": ["Where the asymmetry is near 1, Vzz's sign and axis say little."]}, "run_times": {"this_property": ["r²SCAN+rVV10 single point with electric field gradients (76 atoms, 60 k-points): 24 s on 16 vCPUs (AMD EPYC)."]}}